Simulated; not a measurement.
{"formula": "Mg5In4", "space_group": "I4/mmm", "property": "relaxed structure and formation energy", "method": {"name": "r²SCAN", "program": "dft", "known_error": "On alloys and other crystals with few anions or none in our tests, it missed measured formation enthalpies by 0.05 eV per atom and volumes by 1.5% on average. Its competing phases and elements may have used any of our builds. Put on one zero, their energies agreed within 0.13 meV per atom in nine of ten, but about one magnetic run in fifty ended in another state."}, "notes": ["A learned potential took the relaxation's first steps, and DFT finished it. No distortion of lower symmetry was looked for, except any that an order of spins or orbitals brings, so the crystal may be unstable against one.", "The hull is built from a list of measured and predicted phases of these elements, in the same method. Most of those were relaxed by a learned potential and then loosely by DFT, which in a few left the potential's cell as it was.", "The states at the Fermi level are averaged over about 0.1 eV.", "A label such as Mg1 counts that element's sites, in the structure's order.", "The formation energy is relative to hcp Mg and tetragonal In."], "values": {"formation_energy_eV_per_atom": -0.093, "energy_above_hull_meV_per_atom": 41, "cohesive_energy_eV_per_atom": 2.11, "band_gap_eV": 0.0, "states_at_fermi_level_per_eV_per_atom": 0.41, "unenhanced_sommerfeld_coefficient_mJ_per_K2_per_mol_of_atoms": 0.98, "density_g_per_cm3": 4.64, "volume_Å3_per_atom": 23.08, "magnetic_order": "none", "dimensions_of_bonding": 3, "is_polar": false, "nearest_neighbours_Å": {"In–In": 3.17, "Mg–In": 3.18}, "neighbours": {"Mg1": "8 In at 3.19 Å and 4 Mg at 3.22 Å [cuboctahedron]", "Mg2": "6 In (4 at 3.18 and 2 at 3.22 Å) and 6 Mg (4 at 3.19, 1 at 3.22 and 1 at 3.25 Å) [cuboctahedron]", "In": "4 In (2 at 3.17 and 2 at 3.24 Å) and 8 Mg (4 at 3.18, 2 at 3.19 and 2 at 3.22 Å) [cuboctahedron]"}, "lowest_mixture_of_other_formulas": [{"formula": "MgIn", "space_group": "P4/mmm", "share_of_atoms": 0.667, "formation_energy_eV_per_atom": -0.136, "structure_is_from": "the Materials Project"}, {"formula": "Mg2In", "space_group": "P-62m", "share_of_atoms": 0.333, "formation_energy_eV_per_atom": -0.13, "structure_is_from": "the Materials Project"}], "energy_above_that_mixture_meV_per_atom": 41}, "structure": {"cell": {"a": 9.682, "c": 4.431}, "sites": [["Mg", "2a", 0, 0, 0], ["Mg", "8i", 0.3322, 0, 0], ["In", "8h", 0.3328, 0.3328, 0]], "relaxed_in": "r²SCAN", "before_relaxation": {"source": "a calculated one from the Alexandria database", "space_group": "I4/mmm", "cell": {"a": 9.805, "c": 4.437}, "sites": [["Mg", "2a", 0, 0, 0], ["Mg", "8i", 0.3335, 0, 0], ["In", "8h", 0.3327, 0.3327, 0]]}}, "notes_on_the_results": {"notes": ["Another structure of this formula, one from Alexandria in space group I4/mmm too, lies 3 meV per atom below the crystal, which counts as a tie, and has nearly the same volume.", "No lower state came from starting with parallel or opposed spins."]}, "run_times": {"relaxation_and_ground_state": ["The learned potential PET-MAD, first guess at the structure, which DFT may not use (9 atoms): 11 s on 4 vCPUs (AMD EPYC).", "r²SCAN single point, 10 runs: from 3 s (9 atoms, 160 k-points, light settings) to 26 s (9 atoms, 160 k-points, spin-polarised, light settings) on 4 vCPUs, summing to 2.6 min.", "r²SCAN single point (18 atoms, 80 k-points, spin-polarised, light settings): 9 s on 16 vCPUs (AMD EPYC).", "r²SCAN relaxation (9 atoms, 180 k-points, 5 steps): 11 s on 4 vCPUs (AMD EPYC).", "r²SCAN relaxation (9 atoms, 648 k-points, 4 steps): 11 s on 16 vCPUs (AMD EPYC).", "r²SCAN single point with band energies (9 atoms, 192 k-points, bands at 129 k-points): 8 s on 16 vCPUs (AMD EPYC).", "Together these used 19 vCPU-minutes."]}}